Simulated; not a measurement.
{"formula": "MoSe2", "space_group": "P6_3/mmc", "property": "a dopant's or impurity's charge states, levels and formation energy", "of": {"defect": "interstitial C"}, "series": ["Guests between the atoms in MoSe2 (P6_3/mmc)", "C between the atoms in different crystals"], "results": {"r²SCAN+rVV10": {"method": {"name": "r²SCAN+rVV10 supercell at one k-point, searched from several starting structures in PBEsol, corrected for its size, and set against HSE06's band edges", "program": "VASP 6.6.1 for the supercells and the alignment of the band edges, and our DFT code for the host's permittivities, gap in HSE06 and competing phases, with our own scripts for the search, the relaxations and the size correction", "known_error": "As it's run here, against 10 measured levels of interstitials (all in Si or Ge), this method was 0.08 eV off on average, or 7% of the gap (18% at worst), where guessing mid-gap is 27% off. Any that it didn't find in the gap (2) count as at its edge. That passed our mark. The tests of the method as it's run here weren't blind: the calculation, and our rules for which values count, were refined after results on those cases had been seen, though nothing was fitted to them. Formation energies were checked only for 8 interstitial 3d metals in Si, and were 0.43 eV (16%) from measured ones on average, and mostly too low.", "formation_energies": "They are VASP's, all raised by 0.01 eV, which is our DFT code's difference from it on single points at a charge of 0, each with its own elements. That is because VASP's PAW files here are lighter."}, "values": {"host_band_gap_in_HSE06_eV": 1.39, "stable_charges": [1, 0, -1, -2], "further_charges_may_be_stable": true, "transition_levels": [{"charges": "+1/0", "above_valence_band_eV": 0.07, "below_conduction_band_eV": 1.32}, {"charges": "0/-1", "above_valence_band_eV": 0.81, "below_conduction_band_eV": 0.59}, {"charges": "-1/-2", "above_valence_band_eV": null, "below_conduction_band_eV": null}], "formation_energy_with_fermi_level_at_valence_band_top_eV": {"+2": 4.02, "+1": 3.55, "0": 3.62, "-1": 4.43, "-2": null}, "formation_energy_with_fermi_level_in_mid_gap_eV": 3.62, "growth_for_these_energies": {"favours_the_defect": "most", "chemical_potentials_from_elements_at_0_K_eV": {"C": 0.0}, "in_equilibrium_with": ["elemental C"]}, "unpaired_electrons": {"+1": 1, "0": 0, "-1": 1, "-2": 0}, "capture_of_a_carrier": {"charge_before": -1, "captures": "hole", "zero_phonon_line_eV": 0.81, "relaxation_energy_eV": 0.4, "mean_phonon_energy_meV": 23, "huang_rhys_factor": 17.1, "classical_barrier_to_nonradiative_capture_eV": 0.1, "emission_peak_if_radiative_eV": 0.41, "emission_width_at_300_K_eV": 0.35}}, "bader_charges": {"method": "Bader's partition of r²SCAN+rVV10's density in our DFT code, on VASP's structures and spins, in units of e. They are usually much smaller than formal charges.", "by_the_cell's_charge": {"+1": {"guest": -1.05, "nearest_neighbours": [{"element": "Mo", "count": 3, "mean_charge": 1.18, "in_the_perfect_crystal": 1.07}, {"element": "Se", "count": 1, "mean_charge": 0.3, "in_the_perfect_crystal": -0.53}]}, "0": {"guest": -1.05, "nearest_neighbours": [{"element": "Mo", "count": 3, "mean_charge": 1.17, "in_the_perfect_crystal": 1.07}, {"element": "Se", "count": 1, "mean_charge": 0.13, "in_the_perfect_crystal": -0.53}]}, "−1": {"guest": -1.08, "nearest_neighbours": [{"element": "Mo", "count": 3, "mean_charge": 1.16, "in_the_perfect_crystal": 1.07}, {"element": "Se", "count": 1, "mean_charge": 0.08, "in_the_perfect_crystal": -0.53}]}, "−2": {"guest": -1.07, "nearest_neighbours": [{"element": "Mo", "count": 3, "mean_charge": 1.15, "in_the_perfect_crystal": 1.07}, {"element": "Se", "count": 1, "mean_charge": -0.11, "in_the_perfect_crystal": -0.53}]}}}, "second_code": {"method": "Our DFT code repeated the stable states in r²SCAN+rVV10 as single points on VASP's structures and spins, with its own PAW files and its own energies of the elements. It then searched each for a lower electronic state, with the spin free and the atoms held. The structures, the band edges, any change in a larger supercell and any hydrogen-like estimate are taken from the first calculation, so those aren't checked.", "levels_above_valence_band": {"(+1/0)": {"VASP_eV": 0.07, "dft_eV": 0.07, "difference_as_percent_of_the_gap": 0.3}, "(0/−1)": {"VASP_eV": 0.81, "dft_eV": 0.82, "difference_as_percent_of_the_gap": 0.9}}, "formation_energy_from_the_elements_in_mid_gap": {"VASP_eV": 3.61, "dft_eV": 3.62, "difference_as_percent": 0.2}, "search_by_charge": {"+1": "It found no state more than 0.05 eV lower.", "0": "It found no state more than 0.05 eV lower.", "−1": "It found no state more than 0.05 eV lower.", "−2": "It found no state more than 0.05 eV lower."}}, "g0w0": {"method": "Our DFT code ran G₀W₀ from r²SCAN, without spin–orbit coupling, on the host's own cell, with a k-mesh of 5×5×2, and on the defect's closed shells, with the supercell's 54 sites and one k-point. A closed shell's quasiparticle gives the level with the atoms held, and our own code corrects that for the cell's size, taking its charge as a point. VASP's energy of the relaxation that follows is added where an electron leaves, and subtracted where one arrives. A level that takes several electrons at once is the mean of its steps. These levels weren't converged in the cell's size or checked against measurements, and a d or f level can depend strongly on the functional from which G₀W₀ starts.", "host's_gap_eV": 1.3, "levels": {"(+1/0)": {"r²SCAN+rVV10's_level_as_percent_of_HSE06's_gap": 5, "G₀W₀'s_level_above_its_valence_band_eV": -0.02, "as_percent_of_its_gap": -2, "steps": [{"from_charge": 0, "to_charge": 1, "G₀W₀'s_level_with_the_atoms_held_eV": -0.06, "r²SCAN+rVV10's_relaxation_energy_eV": 0.03}]}, "(0/−1)": {"r²SCAN+rVV10's_level_as_percent_of_HSE06's_gap": 58, "G₀W₀'s_level_above_its_valence_band_eV": 0.8, "as_percent_of_its_gap": 62, "steps": [{"from_charge": 0, "to_charge": -1, "G₀W₀'s_level_with_the_atoms_held_eV": 1.1, "r²SCAN+rVV10's_relaxation_energy_eV": 0.29}]}}}}, "HSE06": {"method": {"name": "HSE06 supercell at one k-point, with the atoms relaxed from where r²SCAN+rVV10 left them after a search in PBEsol, and corrected for its size", "program": "Our DFT code, after the semilocal runs in VASP 6.6.1, with our own scripts for the search, the relaxations and the size correction", "known_error": "As it's run here, against 9 measured levels of interstitials (all in Si or Ge), this method was 0.13 eV off on average, or 12% of the gap (28% at worst), where guessing mid-gap is 26% off. Any that it didn't find in the gap (2) count as at its edge. That missed our pass mark, since it lacked over a fifth of the levels. It gave no value for 1 more. The tests of the method as it's run here weren't blind: the calculation, and our rules for which values count, were refined after results on those cases had been seen, though nothing was fitted to them."}, "values": {"host_band_gap_eV": 1.41, "stable_charges": [0, -1, -2], "transition_levels": [{"charges": "0/-1", "above_valence_band_eV": 0.87, "below_conduction_band_eV": 0.54}, {"charges": "-1/-2", "above_valence_band_eV": 1.05, "below_conduction_band_eV": 0.37}], "capture_of_a_carrier": {"charge_before": -1, "captures": "hole", "zero_phonon_line_eV": 0.87, "relaxation_energy_eV": 0.53, "mean_phonon_energy_meV": 22, "huang_rhys_factor": 24.7, "classical_barrier_to_nonradiative_capture_eV": 0.05, "emission_peak_if_radiative_eV": null, "emission_width_at_300_K_eV": null}}}, "DD-RSH-CAM": {"method": {"name": "DD-RSH-CAM supercell at one k-point, with the atoms relaxed from where r²SCAN+rVV10 left them after a search in PBEsol, and corrected for its size", "program": "Our DFT code, after the semilocal runs in VASP 6.6.1, with our own scripts for the search, the relaxations and the size correction", "known_error": "As it's run here, against 9 measured levels of interstitials (all in Si or Ge), this method was 0.23 eV off on average, or 20% of the gap (54% at worst), and mostly too high, where guessing mid-gap is 26% off. Any that it didn't find in the gap (2) count as at its edge. That missed our pass mark, since it lacked over a fifth of the levels. It gave no value for 1 more. The tests of the method as it's run here weren't blind: the calculation, and our rules for which values count, were refined after results on those cases had been seen, though nothing was fitted to them."}, "values": {"host_band_gap_eV": 1.38, "stable_charges": [0, -1, -2], "transition_levels": [{"charges": "0/-1", "above_valence_band_eV": 0.85, "below_conduction_band_eV": 0.53}, {"charges": "-1/-2", "above_valence_band_eV": 1.0, "below_conduction_band_eV": 0.39}], "capture_of_a_carrier": {"charge_before": -1, "captures": "hole", "zero_phonon_line_eV": 0.85, "relaxation_energy_eV": 0.5, "mean_phonon_energy_meV": 21, "huang_rhys_factor": 24.3, "classical_barrier_to_nonradiative_capture_eV": 0.06, "emission_peak_if_radiative_eV": null, "emission_width_at_300_K_eV": null}}}}, "agreement": "The functionals r²SCAN+rVV10, HSE06 and DD-RSH-CAM agree that this defect can turn negative (an acceptor level), but not on whether it can also turn positive (a donor level): in r²SCAN+rVV10 it is stable at a charge of +1, 0, −1 and −2; in HSE06 and DD-RSH-CAM at 0, −1 and −2. A level counts here however deep it is, and needn't dope the crystal. Further charges may be stable in r²SCAN+rVV10. Of the levels that can be compared, (0/−1) differs most: r²SCAN+rVV10, HSE06 and DD-RSH-CAM put it 58%, 62% and 62% of the way up their gaps, and differ by 4% of the gap. Levels that aren't settled in r²SCAN+rVV10 are left out of this comparison, and may differ more. These results aren't independent: the hybrids start from r²SCAN+rVV10's structures and spins, or from each other's, and try no other charge, and r²SCAN+rVV10 takes HSE06's band edges.", "formation_energy_from_the_elements_in_mid_gap": {"about": "The guest comes from its element at 0 K, and any atom that it replaces returns to its own, so no compound limits their chemical potentials. The Fermi level is in the middle of HSE06's gap, and each method has its own lowest charge there. The elements have r²SCAN's structures and magnetic orders in each method, but for weak moments and moves worth under 0.05 eV, and any change that r²SCAN found in a larger supercell is added in each. Unless it's noted otherwise, the r²SCAN and rev-vdW-DF2 values are VASP's, shifted by our DFT code's difference from it on single points in r²SCAN. The HSE06 value comes from the same code and supercells as its levels, with no dispersion forces. The rev-vdW-DF2 value comes from single points in VASP on r²SCAN's structures and spins, at each charge within 0.5 eV of the lowest in r²SCAN. HSE06's and rev-vdW-DF2's formation energies haven't been checked against measurements.", "r²SCAN+rVV10": {"program": "VASP, shifted towards our DFT code", "charge": 0, "energy_eV": 3.62}, "HSE06": {"program": "our DFT code", "charge": 0, "energy_eV": 3.82, "by_charge_with_fermi_level_at_valence_band_top_eV": {"0": 3.82, "−1": 4.69, "−2": 5.73}}, "rev-vdW-DF2": {"program": "VASP, shifted towards our DFT code", "charge": 0, "energy_eV": 3.41}, "agreement": {"on_the_sign": "they agree", "spread_eV": 0.41, "spread_as_percent_of_the_mean_size": 11}}, "explaining_quantities": {"about": "These are for the first supercell, and the charges that came out stable, except those whose energy is only an estimate. Each functional relaxes from the last one's structure, and stops once it's predicted to gain under 8 meV more (16 in r²SCAN, after its first step), so distances may be a few hundredths of an Å off its own minimum, or still the last one's. One k-point can split bonds that should be equal, by as much as 6% for a soft centre in a narrow gap, and so a splitting of that size doesn't show a real distortion. A guest's move off its site may be false too. Orbitals are Kohn–Sham ones at the supercell's one k-point, which misses the band edges, and count from that functional's own valence-band top with no correction for the cell's charge, so they aren't transition levels. The nearest atoms needn't all be bonded.", "host_band_edges_on_r²SCAN+rVV10's_structure_with_the_mean_potentials_aligned": {"r²SCAN+rVV10": {"valence_band_top_eV": 0.0, "conduction_band_bottom_eV": 0.98}, "HSE06": {"valence_band_top_eV": -0.24, "conduction_band_bottom_eV": 1.15}}, "host_static_permittivity_in_r²SCAN_principal_values": [6.8, 16.4, 16.4], "r²SCAN+rVV10": {"moments_and_shares": "within VASP's atomic spheres", "by_charge": {"+1": {"nearest_atoms_Å": {"Se": [1.81], "Mo": [2.06, 2.07, 2.18]}, "largest_move_of_a_host_atom_Å": 1.0, "the_cell's_moment_μB": 1, "moment_on_the_guest_μB": 0.02, "highest_filled_orbital": {"eV": -0.29, "percent_on_the_guest": 0}, "lowest_empty_orbital": {"eV": -0.16, "percent_on_the_guest": 3}}, "0": {"nearest_atoms_Å": {"Se": [1.83], "Mo": [2.06, 2.06, 2.2]}, "largest_move_of_a_host_atom_Å": 1.0, "the_cell's_moment_μB": 0, "highest_filled_orbital": {"eV": -0.08, "percent_on_the_guest": 3}, "lowest_empty_orbital": {"eV": 0.75, "percent_on_the_guest": 3}}, "-1": {"nearest_atoms_Å": {"Se": [1.85], "Mo": [2.09, 2.1, 2.16]}, "largest_move_of_a_host_atom_Å": 1.02, "the_cell's_moment_μB": 1, "moment_on_the_guest_μB": 0.02, "highest_filled_orbital": {"eV": 0.27, "percent_on_the_guest": 3}, "lowest_empty_orbital": {"eV": 0.79, "percent_on_the_guest": 2}}, "-2": {"is_settled": false, "nearest_atoms_Å": {"Se": [1.87], "Mo": [2.11, 2.12, 2.13]}, "largest_move_of_a_host_atom_Å": 1.02, "the_cell's_moment_μB": 0, "highest_filled_orbital": {"eV": 0.55, "percent_on_the_guest": 2}, "lowest_empty_orbital": {"eV": 1.31, "percent_on_the_guest": 0}}}}, "HSE06": {"moments_and_shares": "Hirshfeld's and Voronoi's, in our DFT code", "by_charge": {"0": {"nearest_atoms_Å": {"Se": [1.81], "Mo": [2.06, 2.06, 2.2]}, "largest_move_of_a_host_atom_Å": 1.01, "the_cell's_moment_μB": 0, "highest_filled_orbital": {"eV": -0.17, "percent_on_the_guest": 6}, "lowest_empty_orbital": {"eV": 1.2, "percent_on_the_guest": 4}}, "-1": {"nearest_atoms_Å": {"Se": [1.83], "Mo": [2.09, 2.1, 2.16]}, "largest_move_of_a_host_atom_Å": 1.01, "the_cell's_moment_μB": 1, "moment_on_the_guest_μB": 0.03, "highest_filled_orbital": {"eV": 0.26, "percent_on_the_guest": 5}, "lowest_empty_orbital": {"eV": 1.29, "percent_on_the_guest": 4}}, "-2": {"nearest_atoms_Å": {"Se": [1.85], "Mo": [2.11, 2.12, 2.12]}, "largest_move_of_a_host_atom_Å": 1.03, "the_cell's_moment_μB": 0, "highest_filled_orbital": {"eV": 0.62, "percent_on_the_guest": 5}, "lowest_empty_orbital": {"eV": 1.7, "percent_on_the_guest": 0}}}}, "DD-RSH-CAM": {"moments_and_shares": "Hirshfeld's and Voronoi's, in our DFT code", "by_charge": {"0": {"nearest_atoms_Å": {"Se": [1.81], "Mo": [2.06, 2.06, 2.2]}, "largest_move_of_a_host_atom_Å": 1.01, "the_cell's_moment_μB": 0, "highest_filled_orbital": {"eV": -0.13, "percent_on_the_guest": 6}, "lowest_empty_orbital": {"eV": 1.19, "percent_on_the_guest": 4}}, "-1": {"nearest_atoms_Å": {"Se": [1.83], "Mo": [2.09, 2.09, 2.16]}, "largest_move_of_a_host_atom_Å": 1.01, "the_cell's_moment_μB": 1, "moment_on_the_guest_μB": 0.03, "highest_filled_orbital": {"eV": 0.29, "percent_on_the_guest": 5}, "lowest_empty_orbital": {"eV": 1.23, "percent_on_the_guest": 4}}, "-2": {"nearest_atoms_Å": {"Se": [1.85], "Mo": [2.11, 2.12, 2.12]}, "largest_move_of_a_host_atom_Å": 1.03, "the_cell's_moment_μB": 0, "highest_filled_orbital": {"eV": 0.6, "percent_on_the_guest": 4}, "lowest_empty_orbital": {"eV": 1.69, "percent_on_the_guest": 0}}}}}, "structure": {"host": {"relaxed_in": "r²SCAN+rVV10", "relaxed_by": "our DFT code", "cell": {"a": 3.305, "c": 13.093}, "sites": [["Mo", "2c", "1/3", "2/3", 0.25], ["Se", "4f", "1/3", "2/3", 0.6234]], "starting_structure": "a calculated one from the Materials Project"}, "defect_in_r²SCAN+rVV10": {"supercell_vectors_Å": [[9.916, 0.0, 0.0], [4.958, 8.588, 0.0], [0.0, 0.0, 13.093]], "the_16_nearest_atoms_from_the_guest_by_charge_Å": {"+1": [["Se", -0.02, 0.81, -1.63], ["Mo", 1.61, -0.76, 1.03], ["Mo", -1.65, -0.75, 1.01], ["Mo", -0.02, 2.01, 0.82], ["Se", -0.03, 0.23, 2.7], ["Se", 1.6, -2.59, -0.72], ["Se", -1.65, -2.6, -0.71], ["Se", 3.23, 0.19, -0.71], ["Se", -3.31, 0.2, -0.72], ["Se", 1.68, 3.11, -0.75], ["Se", -1.75, 3.12, -0.76], ["Mo", -0.01, -3.6, 0.94], ["Mo", 3.29, 2.12, 0.91], ["Mo", -3.35, 2.13, 0.9], ["Se", -1.69, -2.67, 2.61], ["Se", 1.64, -2.69, 2.63]], "0": [["Se", 0.0, 0.84, -1.63], ["Mo", -1.62, -0.73, 1.05], ["Mo", 1.62, -0.73, 1.04], ["Mo", 0.01, 2.03, 0.84], ["Se", 0.0, 0.26, 2.72], ["Se", -1.62, -2.56, -0.69], ["Se", 1.62, -2.57, -0.7], ["Se", 3.24, 0.22, -0.69], ["Se", -3.26, 0.22, -0.69], ["Se", -1.71, 3.15, -0.73], ["Se", 1.71, 3.16, -0.72], ["Mo", 0.01, -3.57, 0.96], ["Mo", -3.32, 2.15, 0.92], ["Mo", 3.32, 2.16, 0.92], ["Se", -1.66, -2.66, 2.64], ["Se", 1.66, -2.66, 2.65]], "-1": [["Se", 0.01, 0.33, -1.82], ["Mo", -1.6, -0.85, 1.04], ["Mo", 1.61, -0.85, 1.04], ["Mo", 0.01, 1.91, 1.0], ["Se", 0.0, 0.08, 2.77], ["Se", -1.63, -2.72, -0.69], ["Se", 1.63, -2.72, -0.68], ["Se", 3.24, 0.07, -0.68], ["Se", -3.24, 0.06, -0.68], ["Se", -1.63, 2.92, -0.69], ["Se", 1.63, 2.93, -0.69], ["Mo", 0.01, -3.73, 0.95], ["Mo", -3.3, 1.99, 0.94], ["Mo", 3.31, 1.99, 0.94], ["Se", -1.65, -2.81, 2.63], ["Se", 1.66, -2.81, 2.63]], "-2, not settled": [["Se", 0.02, 0.03, -1.87], ["Mo", 1.59, -0.92, 1.05], ["Mo", -0.01, 1.84, 1.05], ["Mo", -1.61, -0.93, 1.04], ["Se", -0.02, -0.01, 2.78], ["Se", 3.22, -0.02, -0.69], ["Se", 1.59, 2.81, -0.69], ["Se", 1.62, -2.79, -0.69], ["Se", -1.62, 2.81, -0.68], ["Se", -1.65, -2.8, -0.69], ["Se", -3.25, -0.02, -0.69], ["Mo", 3.29, 1.91, 0.94], ["Mo", -0.01, -3.81, 0.94], ["Mo", -3.31, 1.9, 0.94], ["Se", 1.66, 2.87, 2.62], ["Se", 3.31, 0.01, 2.62]]}}}, "notes": {"on all the methods": ["Charges from +4 to −2 were calculated, in a supercell of 54 atoms whose images lie 9.9 Å apart. There, at one mean-value k-point, away from Γ, VASP relaxed 110 defect structures with PBEsol, and then, with r²SCAN+rVV10, the best at each charge that the defect held. A relaxation stops, often at its first step in the second functional, once it is predicted to gain under 4 meV more in the first or 8 meV in the second (16 after its first step), and that gain is counted. One that runs out of steps may have up to 50 meV left. The size correction (after Kumagai and Oba) uses a static permittivity of 6.8 to 16.4 by axis. Of the structures in PBEsol, 60 began from random places, at charges of +2, +1, 0, −1 and −2, and four of these came to no usable end. Where PBEsol left other forms near the best there, the lowest few were relaxed in r²SCAN+rVV10 too. Last, seven in PBEsol began from the best structure of a nearby charge, which led to a lower state at a charge of +1. That stage, with its finds carried to nearby charges, lowered the first supercell's own state by 0.32 eV at +1.", "With r²SCAN+rVV10, VASP also ran the states that are stable or nearly so in a larger supercell, of 114 atoms whose images lie 14.4 Å apart, but at a charge of +1, a carrier that was held in the first cell didn't stay localised there by our test, which can be too strict. So they all keep the first cell's energies, of which that state's is less sure than usual.", "Each layer's mean position in its plane was held, since in a supercell one defect can make whole layers slide, as it couldn't in a large crystal.", "Only its likeliest places and some random ones were calculated, so a lower one may have been missed.", "A guest that takes a host atom's site, and leaves that atom between the others, can count as this defect too, but the search often misses such forms. The values aren't compared with those of the two as separate defects, which may cost less.", "Only the nearest neighbours are listed, so longer bonds may be left out.", "Every value leaves out spin–orbit coupling, which in r²SCAN+rVV10 hardly changes the host's gap.", "The host was relaxed with its symmetry kept. On a coarser k-mesh that both codes took, VASP's gap with the supercell's PAW files differs from our DFT code's in HSE06 by −0.001 eV (−0.1%), and in DD-RSH-CAM by +0.014 eV (+1.0%).", "DD-RSH-CAM's share of exact exchange comes from the electronic permittivity in r²SCAN, and wasn't made self-consistent. Fitted to the screening in the random-phase approximation on r²SCAN's bands, its inverse range is 1.35 Å⁻¹.", "The search can still miss a lower structure. In 91 settled defects of a random sample, twelve further random starting structures at each charge that they held lowered the least energy at some Fermi level by over 0.1 eV in 11, in r²SCAN's first supercell. The median of those falls was 0.4 eV (17% of the gap), and the largest 1.9 eV. Counting unstable charges too, 27 of 424 states fell by over 0.1 eV. This record's values include no such further random structures.", "At a charge of +1, the search's last stage replaced its earlier state, for a gain of under 0.5 eV. That earlier state could still be the lower in a larger supercell or a hybrid.", "These energies are the first supercell's alone, at one k-point. ", "To scale any error here, 0.1 eV is 7.2% of this crystal's gap in HSE06. The tests and other runs of ours that the methods' notes cite mostly used earlier builds of the programs."], "on r²SCAN+rVV10": ["Aligned by the mean electrostatic potential, HSE06's valence-band top lies 0.24 eV below r²SCAN+rVV10's, and its conduction-band bottom 0.18 eV above r²SCAN+rVV10's, whose gap is 0.98 eV with the supercell's settings. Unless it is said below, a deep level stays put while those edges move, so its depth changes by that edge's shift.", "It isn't clear whether one of its orbitals shifts with a band edge from r²SCAN to HSE06, which leaves its level (−1/−2) unsettled.", "At a charge of +1, with one unpaired electron and 43% of the atoms' spin on one Se and one Mo, it has 1 Se at 1.81 Å and 3 Mo at 2.06 to 2.18 Å, and one Se atom has moved 1.0 Å away from it. At a charge of 0, it has 1 Se at 1.83 Å and 3 Mo at 2.06 to 2.20 Å, and one Se atom has moved 1.0 Å away from it, and two Se have formed a bond of 2.87 Å. At a charge of −1, with one unpaired electron and 66% of the atoms' spin on one Se and one Mo, it has 1 Se at 1.85 Å and 3 Mo at 2.09 to 2.16 Å, and one Se atom has moved 1.0 Å away from it, and two Se have formed a bond of 2.88 Å. At a charge of −2, it has 1 Se at 1.87 Å and 3 Mo at 2.12 Å, and one Se atom has moved 1.0 Å away from it.", "At a charge of +2 it or the atoms near it can rearrange, but the best such structure that was found misses being stable by 0.47 eV where it comes nearest: it has 3 Mo at 1.93 to 2.15 Å and 1 Se at 2.32 Å.", "At a charge of −1 the defect can capture a hole from the valence-band top, which frees 0.81 eV. The atoms then move, by 4.6 amu^½ Å in mass-weighted distance, and give 0.40 eV to phonons, so the emission peaks at 0.41 eV. By the forces that set off that motion, the phonons' mean energy is 23 meV, and so the Huang–Rhys factor is 17. That makes the band 0.23 eV wide at half its height in the cold, and 0.35 eV at 300 K. The two states' parabolas cross 0.10 eV up, which is the classical barrier to capture without light. Any error in HSE06's gap passes into these energies. Stiff modes rule the phonons' mean energy, so the Huang–Rhys factor is a lower bound. In our tests of an earlier version of this method in GaN, emission peaks were 0.15 to 0.9 eV too low, or 4 to 26% of its gap. This capture's relaxation rests on one k-point in the first supercell, and has no usable check on more. ", "These numbers aren't settled, and are only for information. With the Fermi level at the valence-band top, the formation energy came out at 5.40 eV at a charge of −2. Counted from the valence-band top, the runs put the level (−1/−2) at 0.97 eV.", "The level (+1/0) lies inside r²SCAN's own valence band, and would leave the gap if it moved with that edge to HSE06's. The level (+1/0) lies so near the valence-band top that the charge +1 may not be stable.", "The chemical potentials rest on energies at 0 K in r²SCAN+rVV10, by our DFT code, of the elements, the host and any competing phases, each relaxed within its symmetry and searched for lower magnetic states in small cells. Those phases were picked from lists of known and predicted crystals by earlier calculations and learned potentials' estimates, so one may have been missed. Unmeasured cells that seem to be only the host with a little of the guest weren't counted."], "on HSE06": ["Our DFT code then relaxed the perfect cell and six of the defect's structures in HSE06, on the same lattice but without dispersion forces. The perfect cell's atoms moved by up to 0.02 Å, which gained 0.16 eV, and the defect's structures were given the same moves beforehand. The valence-band top and the gap of 1.41 eV are HSE06's by our DFT code for the crystal's own cell, whose atoms were relaxed likewise, but on a k-mesh and with its symmetry kept. That widened the gap by 0.02 eV.", "At each structure's end our DFT code searched for a lower electronic state, with the net spin free. The atoms were held in that search, so it can miss a state that is lower only once they have moved. For the states that count it found none more than 0.03 eV lower.", "As the Fermi level rises through the gap, the defect's charge goes from 0 to −1, then −2. (0/−1) lies 0.87 eV above the valence-band top and 0.54 eV below the conduction-band bottom. (−1/−2) lies 1.05 eV above the valence-band top and 0.37 eV below the conduction-band bottom. No positive state was found to be stable in the gap (though the crossing (+1/0) lies only 0.09 eV inside the valence band).", "Counting from the valence-band top, the study from r²SCAN+rVV10's energies, in HSE06's gap of 1.39 eV on r²SCAN's structure, has (+1/0) at 0.07 eV; (0/−1) at 0.81 eV; (−1/−2) at 0.97 eV. Not all of that study's levels are settled.", "At a charge of 0, it has 1 Se at 1.81 Å and 3 Mo at 2.06 to 2.20 Å, and one Se atom has moved 1.0 Å away from it. At a charge of −1, with one unpaired electron and 66% of the atoms' spin on one Se and one Mo, it has 1 Se at 1.83 Å and 3 Mo at 2.09 to 2.16 Å, and one Se atom has moved 1.0 Å away from it. At a charge of −2, it has 1 Se at 1.85 Å and 3 Mo at 2.12 Å, and one Se atom has moved 1.0 Å away from it.", "At a charge of +2 it can rearrange, but the best such structure that was found misses being stable by 0.47 eV where it comes nearest: it has 3 Mo at 1.92 to 2.15 Å and 2 Se at 2.30 to 2.34 Å.", "The defect's own relaxation in HSE06 gained 0.01 eV at +2, 0.01 eV at +1, 0.01 eV at 0, 0.00 eV at −1 and 0.01 eV at −2.", "At a charge of −1 the defect can capture a hole from the valence-band top, which frees 0.87 eV. The atoms then move, by 4.6 amu^½ Å in mass-weighted distance, and give 0.53 eV to phonons, so the emission peaks at 0.33 eV. By the forces that set off that motion, the phonons' mean energy is 22 meV, and so the Huang–Rhys factor is 25. That makes the band 0.25 eV wide at half its height in the cold, and 0.40 eV at 300 K. The two states' parabolas cross 0.05 eV up, which is the classical barrier to capture without light. Any error in HSE06's gap passes into these energies. Stiff modes rule the phonons' mean energy, so the Huang–Rhys factor is a lower bound. By these energies so much of what the capture frees goes to phonons that it would hardly give light, so its peak and width are only for information. This hybrid's light, as it's calculated here, wasn't checked against measurement. This capture's relaxation rests on one k-point in the first supercell, and has no usable check on more. ", "The charge −1 is stable by only 0.09 eV, which is within this method's error, so it may not be stable at all.", "The search can miss holes that are trapped on separate anions, and the hybrid was given a further start for them only where its notes say so, on one choice of atoms. So a state with several holes may lie lower than any here, by some tenths of an eV or more, which would move or add levels on the valence band's side."], "on DD-RSH-CAM": ["Our DFT code then relaxed the perfect cell and six of the defect's structures in DD-RSH-CAM, on the same lattice but without dispersion forces. The perfect cell's atoms moved by up to 0.02 Å, which gained 0.14 eV, and the defect's structures were given the same moves beforehand. The valence-band top and the gap of 1.38 eV are DD-RSH-CAM's by our DFT code for the crystal's own cell, whose atoms were relaxed likewise, but on a k-mesh and with its symmetry kept. That widened the gap by 0.02 eV. DD-RSH-CAM's share of exact exchange falls from 100% at short range to 8% at long range, which is the inverse of the crystal's electronic permittivity, and is half way between at 0.4 Å. Where a band edge is made of d levels whose shell isn't full, DD-RSH-CAM's gap can be far too wide: by 1 to 3 eV in the monoxides from MnO to NiO (Liu et al., 2020, J. Phys.: Condens. Matter 32, 015502). In our tests it is 0.7 eV too wide in TiO₂, whose shell is empty, and in LiCoO₂, whose cobalt has no moment, it is 6.5 eV where HSE06 gives 4.2.", "At each structure's end our DFT code searched for a lower electronic state, with the net spin free. The atoms were held in that search, so it can miss a state that is lower only once they have moved. For the states that count it found none more than 0.03 eV lower.", "As the Fermi level rises through the gap, the defect's charge goes from 0 to −1, then −2. (0/−1) lies 0.85 eV above the valence-band top and 0.53 eV below the conduction-band bottom. (−1/−2) lies 1.00 eV above the valence-band top and 0.39 eV below the conduction-band bottom. No positive state was found to be stable in the gap (though the crossing (+1/0) lies only 0.04 eV inside the valence band).", "Counting from the valence-band top, the study from r²SCAN+rVV10's energies, in HSE06's gap of 1.4 eV, has (+1/0) at 0.07 eV; (0/−1) at 0.81 eV; (−1/−2) at 0.97 eV. That puts (+1/0) 1.32 eV, (0/−1) 0.59 eV and (−1/−2) 0.42 eV below HSE06's conduction-band bottom. Not all of that study's levels are settled.", "At a charge of 0, it has 1 Se at 1.81 Å and 3 Mo at 2.06 to 2.20 Å, and one Se atom has moved 1.0 Å away from it. At a charge of −1, with one unpaired electron and 65% of the atoms' spin on one Se and one Mo, it has 1 Se at 1.83 Å and 3 Mo at 2.09 to 2.16 Å, and one Se atom has moved 1.0 Å away from it. At a charge of −2, it has 1 Se at 1.85 Å and 3 Mo at 2.12 Å, and one Se atom has moved 1.0 Å away from it.", "At a charge of +2 it can rearrange, but the best such structure that was found misses being stable by 0.36 eV where it comes nearest: it has 3 Mo at 1.92 to 2.15 Å and 2 Se at 2.31 to 2.34 Å.", "The defect's own relaxation in DD-RSH-CAM gained 0.01 eV at +2, 0.01 eV at +1, 0.00 eV at 0, 0.00 eV at −1 and 0.01 eV at −2.", "At a charge of −1 the defect can capture a hole from the valence-band top, which frees 0.85 eV. The atoms then move, by 4.6 amu^½ Å in mass-weighted distance, and give 0.50 eV to phonons, so the emission peaks at 0.35 eV. By the forces that set off that motion, the phonons' mean energy is 21 meV, and so the Huang–Rhys factor is 24. That makes the band 0.24 eV wide at half its height in the cold, and 0.39 eV at 300 K. The two states' parabolas cross 0.06 eV up, which is the classical barrier to capture without light. Any error in DD-RSH-CAM's gap passes into these energies. Stiff modes rule the phonons' mean energy, so the Huang–Rhys factor is a lower bound. By these energies so much of what the capture frees goes to phonons that it would hardly give light, so its peak and width are only for information. This hybrid's light, as it's calculated here, wasn't checked against measurement. This capture's relaxation rests on one k-point in the first supercell, and has no usable check on more. ", "The charge −1 is stable by only 0.08 eV, which is within this method's error, so it may not be stable at all.", "The search can miss holes that are trapped on separate anions, and the hybrid was given a further start for them only where its notes say so, on one choice of atoms. So a state with several holes may lie lower than any here, by some tenths of an eV or more, which would move or add levels on the valence band's side."]}, "run_times": ["HSE06 single point, with a search for lower states, in our DFT code, 2 runs (54 to 55 atoms): 561 to 728 s each on 8 vCPUs (AMD EPYC, Intel Xeon).", "HSE06 relaxation, with a search for lower states, in our DFT code, 7 runs (54 to 55 atoms): 312 to 2,893 s each on 8 vCPUs (AMD EPYC, Intel Xeon).", "HSE06 band edges of the host in our DFT code, 2 runs (6 atoms): 14 to 16 s each on 16 vCPUs (AMD EPYC, Intel Xeon).", "HSE06 relaxation of the host's own cell in our DFT code (6 atoms): 10 s on 8 vCPUs (AMD EPYC).", "DD-RSH-CAM single point, with a search for lower states, in our DFT code, 2 runs (54 to 55 atoms): 586 to 1,452 s each on 8 vCPUs (Intel Xeon).", "DD-RSH-CAM relaxation, with a search for lower states, in our DFT code, 7 runs (54 to 55 atoms): 513 to 2,981 s each on 8 vCPUs (AMD EPYC, Intel Xeon).", "DD-RSH-CAM band edges of the host in our DFT code, 2 runs (6 atoms): 22 to 23 s each on 16 vCPUs (AMD EPYC, Intel Xeon).", "DD-RSH-CAM relaxation of the host's own cell in our DFT code (6 atoms): 13 s on 8 vCPUs (AMD EPYC).", "HSE06 single point of a reference in our DFT code (4 atoms): 16 s on 8 vCPUs (AMD EPYC).", "r²SCAN+rVV10 single point, with a search for lower states, in our DFT code, 5 runs (54 to 55 atoms): 150 to 177 s each on 8 vCPUs (AMD EPYC, Intel Xeon).", "r²SCAN+rVV10 single point of a reference in our DFT code (4 atoms): 10 s on 8 vCPUs (Intel Xeon).", "G₀W₀ of the host in our DFT code (6 atoms): 16 s on 16 vCPUs (AMD EPYC).", "G₀W₀ of a doped supercell in our DFT code (55 atoms): 159 s on 16 vCPUs (Intel Xeon)."]}